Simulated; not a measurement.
{"formula": "RuGa2", "space_group": "Fddd", "property": "phonon spectrum", "method": {"name": "harmonic phonons by finite displacements in r²SCAN", "program": "The DFT code for the forces and phonopy 4.13 for the interpolation, with our own scripts for the force constants and sums", "known_error": "In our tests of r²SCAN on insulators without moments, the highest optical frequency at Γ, without any longitudinal shift, was typically 1.3% from the measured one (91 crystals) and the entropy at 298 K 1.2% (62), with nine in ten within about 6 and 4%, but one soft polar mode was 30% too low."}, "notes": ["The force constants are from frozen waves at 10 distinct wavevectors, on a superlattice that is at least 11 Å across.", "The sums over the modes are given whether or not the crystal survives to each temperature, and leave out anharmonicity and thermal expansion.", "An instability between the calculated wavevectors could be missed, as could a weak one to a uniform strain.", "The Debye temperature is that of a Debye spectrum with the same mean frequency, and can lie far from the usual one, which rests on the sound waves.", "The dispersion's lines are in the reciprocal axes of the conventional cell, and run from Γ up to the wave that doubles the primitive cell. A point with * is interpolated, which is least sure for the lowest branches, and can make a real mode imaginary. Without the LO–TO splitting, its longitudinal modes may be too low at ζ = 0, and any interpolated point is less sure.", "Wavevectors q are in the reciprocal axes of the conventional cell. After ≡ comes the shortest equivalent one.", "The remaining notes are on the crystal's structure and ground state.", "In an intermetallic compound, boride, carbide or silicide of a transition metal, the gap in r²SCAN can be too wide as well as too narrow."], "caution": "Some of these results are doubtful; see the notes after them.", "values": {"has_imaginary_modes": false, "highest_frequency_cm-1": 292, "optical_frequencies_at_gamma_cm-1": [79, 128, 138, 160, 166, 180, 182, 183, 202, 220, 224, 248, 248, 264, 292], "frequencies_at_zone_boundary_cm-1": {"q = (0, 0, 1)": [84, 84, 136, 136, 163, 163, 168, 168, 168, 168, 207, 207, 222, 222, 233, 233, 260, 260], "q = (0, 1, 0)": [88, 88, 109, 109, 138, 138, 152, 152, 175, 175, 197, 197, 229, 229, 261, 261, 271, 271], "q = (1/2, 1/2, 1/2)": [94, 108, 118, 124, 144, 145, 152, 171, 176, 189, 196, 204, 210, 227, 246, 249, 256, 273], "q = (1, 0, 0) ≡ (0, 1, 1)": [108, 108, 145, 145, 145, 145, 149, 149, 159, 159, 212, 212, 225, 225, 227, 227, 261, 261]}, "dispersion_cm-1": {"(ζ, 0, 0)": {"ζ = 0": [0, 0, 0, 79, 128, 138, 160, 166, 180, 182, 183, 202, 220, 224, 248, 248, 264, 292], "ζ = 1/4*": [54, 60, 96, 117, 123, 142, 160, 168, 178, 181, 183, 202, 215, 241, 252, 261, 262, 286], "ζ = 1/2*": [81, 88, 133, 134, 146, 147, 154, 166, 167, 175, 192, 193, 210, 225, 253, 262, 268, 270], "ζ = 3/4*": [85, 117, 131, 140, 145, 153, 155, 165, 172, 180, 184, 192, 220, 221, 241, 243, 258, 268], "ζ = 1": [108, 108, 145, 145, 145, 145, 149, 149, 159, 159, 212, 212, 225, 225, 227, 227, 261, 261]}, "(0, ζ, 0)": {"ζ = 0": [0, 0, 0, 79, 128, 138, 160, 166, 180, 182, 183, 202, 220, 224, 248, 248, 264, 292], "ζ = 1/4*": [29, 37, 58, 81, 132, 137, 164, 168, 177, 184, 186, 199, 216, 222, 250, 250, 265, 290], "ζ = 1/2*": [56, 67, 87, 108, 131, 138, 160, 162, 168, 187, 196, 209, 211, 218, 254, 256, 268, 284], "ζ = 3/4*": [78, 84, 98, 121, 136, 143, 152, 155, 156, 191, 193, 202, 218, 229, 258, 261, 268, 277], "ζ = 1": [88, 88, 109, 109, 138, 138, 152, 152, 175, 175, 197, 197, 229, 229, 261, 261, 271, 271]}, "(0, 0, ζ)": {"ζ = 0": [0, 0, 0, 79, 128, 138, 160, 166, 180, 182, 183, 202, 220, 224, 248, 248, 264, 292], "ζ = 1/4*": [22, 37, 56, 89, 127, 138, 161, 162, 182, 184, 192, 202, 213, 226, 244, 248, 265, 288], "ζ = 1/2*": [46, 68, 111, 112, 126, 140, 158, 163, 182, 186, 199, 208, 210, 226, 235, 248, 267, 275], "ζ = 3/4*": [69, 85, 125, 142, 143, 160, 160, 164, 178, 179, 182, 223, 224, 224, 226, 242, 259, 266], "ζ = 1": [84, 84, 136, 136, 163, 163, 168, 168, 168, 168, 207, 207, 222, 222, 233, 233, 260, 260]}}, "density_of_states": {"bin_width_cm-1": 20, "percent_of_modes": [0, 0, 1, 2, 6, 7, 10, 13, 12, 12, 11, 7, 9, 10, 1]}, "mean_frequency_cm-1": 181, "mean_frequency_by_element_cm-1": {"Ru": 182, "Ga": 180}, "debye_temperature_of_the_mean_frequency_K": 347, "widest_gap_cm-1": 0, "zero_point_energy_meV_per_atom": 33.6, "vibrational_free_energy_meV_per_atom": {"50 K": 33, "100 K": 31, "200 K": 15, "298 K": -12, "600 K": -137, "1000 K": -362}, "vibrational_entropy_J_per_K_mol_atoms": {"50 K": 1.9, "100 K": 8.8, "200 K": 21.6, "298 K": 30.6, "600 K": 47.4, "1000 K": 60.0}, "isochoric_heat_capacity_J_per_K_mol_atoms": {"50 K": 5.3, "100 K": 14.7, "200 K": 21.5, "298 K": 23.3, "600 K": 24.5, "1000 K": 24.8}, "isochoric_specific_heat_at_298_K_J_per_g_K": 0.291, "mean_on_site_force_constant_N_per_m": {"Ru": 211, "Ga": 148}, "rms_displacement_along_one_axis_at_298_K_Å": {"Ru": 0.057, "Ga": 0.072}, "rms_displacement_along_one_axis_at_0_K_Å": {"Ru": 0.032, "Ga": 0.039}, "rms_displacement_by_axis_at_298_K_Å": {"Ru": {"a": 0.059, "b": 0.058, "c": 0.053}, "Ga": {"a": 0.072, "b": 0.079, "c": 0.065}}}, "measured": ["Measured: Debye temperature 450 K (orthorhombic TiSi2 type, ceramic, from elastic constants, ultrasonic pulse echo).", "Measured: heat capacity 72.15 J/(mol K) (polycrystal, 300 K, laser flash)."], "structure": {"origin_choice": 2, "cell": {"a": 4.726, "b": 8.186, "c": 8.682}, "sites": [["Ru", "8a", 0.125, 0.125, 0.125], ["Ga", "16f", 0.125, 0.4556, 0.125]], "relaxed_in": "r²SCAN", "starting_structure": "a calculated one from the Materials Project"}, "ground_state": {"method": "r²SCAN", "program": "dft", "energy_above_hull_meV_per_atom": 0, "magnetic_order": "none"}, "notes_on_the_results": {"notes": ["With so small a gap the electrons are smeared by 0.15 eV, as a metal's are, which can put some of them across it.", "The band gap in r²SCAN is too small for Born charges, so the LO–TO splitting is left out near Γ, and the top of each band of modes may be too low. So may the highest frequency, and any gap between the bands may be too wide or not be real.", "The zone's boundary is listed only where a wave doubles the cell. The softest mode there has 84% of its kinetic energy on Ga and 16% on Ru. Ga moves furthest.", "The spectrum has no gap wider than 6 cm⁻¹."]}, "run_times": {"this_property": ["r²SCAN single point, 16 runs: from 16 s (6 atoms, 1,080 k-points) to 41 s (12 atoms, 540 k-points) on 16 vCPUs (AMD EPYC), summing to 7.9 min.", "r²SCAN single point, 33 runs: from 31 s (12 atoms, 540 k-points) to 2.1 min (36 atoms, 180 k-points) on 16 vCPUs (AMD EPYC), summing to 43 min.", "phonopy, phonon spectrum and thermal properties from given force constants (6 atoms): 2 s on 4 vCPUs (Intel Xeon).", "phonopy, phonon density of states from given force constants (6 atoms): 1 s on 4 vCPUs (Intel Xeon).", "phonopy, phonon dispersion from given force constants (6 atoms): 1 s on 4 vCPUs (Intel Xeon).", "Together these used 13 vCPU-hours."]}}